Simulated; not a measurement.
{"formula": "Mg4Ta2O9", "space_group": "P-3c1", "property": "an insulator's optical gap, which is its quasiparticle gap less the exciton's binding", "method": {"name": "G₀W₀ with the Bethe–Salpeter equation, starting from the crystal as relaxed in r²SCAN", "program": "dft", "as_run": ["Optical gap by G₀W₀ and the Bethe–Salpeter equation, in the DFT code, from r²SCAN's states on its structure from r²SCAN. Spin–orbit coupling, phonons and the ions' screening are left out."], "by_quantity": ["optical gap: G₀W₀ and the Bethe–Salpeter equation, for the lowest exciton, which may be dark or indirect"], "in_general": "The lowest singlet exciton's binding energy is taken off G₀W₀'s gap from r²SCAN, which copper can make 1 eV too low. Spin–orbit coupling, phonons and the ions' screening are left out. The result missed 45 measured optical gaps above 3 eV by 0.4 eV on average, against HSE06's 0.8. It was 0.3 eV too high in d⁰ and f⁰ oxides under 5 eV, probably partly because our basis is incomplete, and averaged 0.3 too low above 5 eV. The DFT code calculates the quasiparticle levels and solves the equation. Our own scripts extrapolate both in k-points and basis, subtract the binding from the gap, and use the Wannier–Mott formula for an exciton that is too wide.", "caveats": ["No parameter was fitted to measurement, but r²SCAN is G₀W₀'s usual start here because it came nearest to measured gaps in tests, which may have included this crystal."]}, "notes": ["Optical gap by G₀W₀ and the Bethe–Salpeter equation, in the DFT code, from r²SCAN's states on its structure from r²SCAN. Spin–orbit coupling, phonons and the ions' screening are left out."], "caution": "Some of these results are doubtful; see the notes after them.", "values": {"optical_gap_by_G₀W₀_and_the_Bethe–Salpeter_equation_in_eV": 5.83, "energy_of_the_lowest_direct_exciton_by_G₀W₀_and_the_Bethe–Salpeter_equation_in_eV": 5.83, "excess_of_the_least_direct_gap_over_the_band_gap_by_G₀W₀_before_the_exciton_in_eV": 0, "binding_energy_of_the_exciton_that_the_optical_gap_counts_in_eV": 1.11, "band_gap_by_G₀W₀_before_the_exciton_in_eV": 6.94, "is_found_to_have_a_dark_or_weak_lowest_exciton_with_no_bright_line_within_0.4_eV_(counted_as_no_if_its_brightness_isn't_calculated)": false}, "structure": {"cell": {"a": 5.155, "c": 14.029}, "sites": [["Mg", "4d", "1/3", "2/3", 0.0162], ["Mg", "4d", "1/3", "2/3", 0.3094], ["Ta", "4c", 0, 0, 0.1427], ["O", "6f", 0.2885, 0, 0.25], ["O", "12g", 0.0287, 0.3467, 0.9153]], "relaxed_in": "r²SCAN", "starting_structure": "a measured one from the Crystallography Open Database"}, "notes_on_the_results": {"notes": ["Band gap by G₀W₀: 6.94 eV, direct, at Γ. Other k-points, in another valley or along a flat band, lie so near an edge in energy that whether the gap is direct is too close to tell. Taken at face value, the valence band is 0.02 eV lower at K than at Γ.", "On r²SCAN's bands, all moved by one shift, the equation binds the lowest singlet exciton by 1.24 eV below the least direct gap, with an electronic permittivity of 3.32 in the random-phase approximation, after numerical corrections to the 1.22 and 1.22 eV that meshes of 32 and 72 k-points give. On G₀W₀'s own levels, by a run on a coarse mesh, that becomes 1.11 eV.", "The lowest singlet is dark, with an oscillator strength under 0.0001 per nm³. It sets the optical gap all the same, since it can still absorb a little, by itself or with a phonon. Where the first bright line lies isn't settled.", "Optical gap: 5.83 eV, with a numerical error of about 0.10 eV.", "Spin–orbit coupling narrows r²SCAN's gap by 0.06 eV, which isn't included."], "on_the_method": {"uncertainty_of_the_calculation": {"optical gap": "0.1 eV"}}}, "run_times": {"this_calculation": ["G₀W₀@r²SCAN quasiparticle energies with their ground state, 3 runs (30 atoms): from 93 s (4 k-points, 853 bands, 100 eV screening cutoff) to 3.0 min (9 k-points, 853 bands, 100 eV screening cutoff) on 4 vCPUs (AMD EPYC), summing to 7.5 min.", "G₀W₀@r²SCAN quasiparticle energies with their ground state, 2 runs (30 atoms): 5.7 min (4 k-points, 1,702 bands, 165 eV screening cutoff) and 10 min (24 k-points, 853 bands, 100 eV screening cutoff) on 16 vCPUs.", "G₀W₀@r²SCAN quasiparticle energies with their ground state (30 atoms, 4 k-points, 3,222 bands, 260 eV screening cutoff): 6.6 min on 60 vCPUs (AMD EPYC).", "r²SCAN single point with band energies (30 atoms, 36 k-points, bands at 4 k-points): 7 s on 4 vCPUs (AMD EPYC).", "r²SCAN single point with band energies, 2 runs (30 atoms, 144 k-points): 6 s (bands at 10 k-points) and 13 s (bands at 53 k-points) on 16 vCPUs (AMD EPYC).", "r²SCAN DFPT permittivity and Born charges with their ground state (30 atoms, 50 k-points): 70 s on 16 vCPUs (AMD EPYC).", "BSE@r²SCAN singlet and triplet excitons with their ground state and RPA screening, 3 runs (30 atoms, 32 valence and 12 conduction bands, 259 empty bands in the screening, 50 eV screening cutoff): from 63 s (32 k-points) to 7.7 min (72 k-points) on 16 vCPUs, summing to 13 min.", "BSE@r²SCAN singlet and triplet excitons with their ground state and RPA screening (30 atoms, 32 k-points, 47 valence and 36 conduction bands, 846 empty bands in the screening, 110 eV screening cutoff): 4.6 min on 32 vCPUs (AMD EPYC).", "BSE@G₀W₀@r²SCAN singlet exciton with its quasiparticle energies and ground state (30 atoms, 32 k-points, 32 valence and 12 conduction bands, 733 empty bands in the screening, 100 eV screening cutoff): 12 min on 16 vCPUs (AMD EPYC).", "r²SCAN+SOC single point with band energies (30 atoms, 36 k-points, with a search for the band edges over many further k-points): 2.8 min on 16 vCPUs (AMD EPYC).", "Together these used 22 vCPU-hours."]}}